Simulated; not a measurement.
{"material": "amorphous Si₀.₆Al₀.₄O₁.₁N₀.₄₇ on GaN", "family": "amorphous insulators on GaN and silicon carbide", "design": {"channel": "GaN", "host": "Si", "guest": "Al", "share": 0.4, "nitrogen": 0.3}, "what": "one cell of amorphous Si₀.₆Al₀.₄O₁.₁N₀.₄₇", "formula": "Al19N23O52Si29", "method": "Quenched from the melt with the learned potential PET-MAD, which also gave the vibrations, and relaxed with its cell in r²SCAN (our DFT code). The gap with vibrations is from one snapshot, so its difference from the gap at rest is noisy. A gap is at Γ. It passes over one filled level for every 20 anions, and up to as many empty ones that are spread over fewer than ten atoms. The optical permittivity is from r²SCAN in VASP.", "check_against_measurements": {"summary": "Barriers for holes were compared with 18 photoemission values from three groups, mostly of simple oxides on GaN. A change of insulator within one group's values was 0.63 eV off, against 1.03 eV for predicting no change, but among the metal oxides alone it was hardly better than predicting no change. Barriers for electrons failed the same check (1.6 eV off, no better than no change), and oxynitrides, the interface's own dipole and the other properties are unchecked.", "properties": {"barrier for holes": {"bar": "missed, with an error in a change of 0.63 eV, where 0.5 was allowed and predicting no change gives 1.03", "least_change_taken_as_resolved": "0.65 eV"}}, "failed": {"barrier for electrons": "an error in a change of 1.63 eV, against a bar of 0.50 and 1.60 for predicting no change"}}, "known_limit": "Against 12 measured cases on GaN and SiC, ten of this method's conduction edges were within about 0.8 eV, as often high as low. MgO's was about 3 eV too low, and that of an oxide of Al and Ti 1.5 eV too high. So a change in the barrier for electrons between insulators was no better than predicting none.", "caveats": ["By our own rule, a cell is partly crystallised if its cations' strongest Bragg peak is over half a perfect crystal's. Glassy ones have 0.15 to 0.4 of it, and some lie between.", "The hybrid's gaps of these glasses can miss those of real films by about 2 eV either way. Silica's is 9.9 eV against a measured 8.9 (Afanas'ev and Stesmans, 2000), and MgO's barriers on GaN are 2.3 eV for holes and 0.1 for electrons, against a measured 1.2 and 2.8 (Supardan and colleagues, 2019)."], "quench_ps": 14.1, "partly_crystallised": false, "density_g_cm3": 2.455, "optical_permittivity_zz": 2.598, "gap_ev": {"r2scan": 3.393, "hse06": 4.285, "dielectric_dependent_pbe0": 6.23, "dielectric_dependent_pbe0_with_vibrations": 5.755}, "cations": {"Al": {"anions_around": 4.105, "median_bond_angstrom": 1.829}, "Si": {"anions_around": 4.0, "median_bond_angstrom": 1.667}}, "largest_force_left_ev_angstrom": 0.038, "structure_from_learned_potential": {"lattice_angstrom": [[11.886, 0.0, 0.0], [0.0, 11.886, 0.0], [0.0, 0.0, 11.886]], "sites_fractional": [["O", 0.5014, 0.4664, 0.2174], ["O", 0.2815, 0.3474, 0.6236], ["Si", 0.5687, 0.7393, 0.1115], ["N", 0.4817, 0.2482, 0.5475], ["Si", 0.637, 0.5436, 0.5378], ["O", 0.9018, 0.3601, 0.5321], ["O", 0.6895, 0.8078, 0.1616], ["Al", 0.0459, 0.542, 0.711], ["Al", 0.7286, 0.0529, 0.3768], ["O", 0.0402, 0.6161, 0.5876], ["O", 0.5789, 0.304, 0.8407], ["O", 0.1128, 0.7278, 0.3961], ["Si", 0.5919, 0.6426, 0.7691], ["Al", 0.9095, 0.1443, 0.7869], ["O", 0.1584, 0.0701, 0.3694], ["Al", 0.7382, 0.0657, 0.5915], ["O", 0.1185, 0.8228, 0.1466], ["Si", 0.2327, 0.7888, 0.4113], ["O", 0.3969, 0.8358, 0.6101], ["Al", 0.1018, 0.1556, 0.8878], ["N", 0.6753, 0.402, 0.5728], ["O", 0.6553, 0.1776, 0.008], ["O", 0.5829, 0.5499, 0.4118], ["Si", 0.1705, 0.7021, 0.116], ["O", 0.5122, 0.4377, 0.0042], ["O", 0.6624, 0.1061, 0.7996], ["Al", 0.1396, 0.2685, 0.666], ["O", 0.0016, 0.6235, 0.8277], ["N", 0.1241, 0.1515, 0.576], ["N", 0.9658, 0.9986, 0.2634], ["O", 0.7928, 0.921, 0.8663], ["Al", 0.0833, 0.9346, 0.7364], ["Si", 0.8349, 0.4127, 0.1851], ["O", 0.0051, 0.9493, 0.6097], ["O", 0.846, 0.35, 0.3038], ["O", 0.7388, 0.6918, 0.3342], ["Al", 0.8775, 0.8752, 0.5748], ["Si", 0.0719, 0.7296, 0.8903], ["O", 0.2935, 0.8513, 0.307], ["N", 0.3419, 0.0526, 0.5262], ["Si", 0.5133, 0.4507, 0.35], ["O", 0.1721, 0.4748, 0.7446], ["Si", 0.4738, 0.8286, 0.8807], ["O", 0.8918, 0.9474, 0.0738], ["N", 0.0366, 0.2642, 0.7799], ["O", 0.7512, 0.9172, 0.6526], ["Si", 0.3041, 0.9291, 0.5901], ["O", 0.2402, 0.1184, 0.8651], ["Si", 0.8347, 0.6605, 0.4311], ["O", 0.2338, 0.9699, 0.707], ["Si", 0.6182, 0.2876, 0.4975], ["O", 0.7354, 0.1098, 0.2346], ["Si", 0.3066, 0.5543, 0.4655], ["Si", 0.9695, 0.6212, 0.2348], ["O", 0.9105, 0.7416, 0.197], ["O", 0.1221, 0.8042, 0.7906], ["N", 0.7803, 0.5787, 0.5358], ["N", 0.505, 0.7494, 0.2456], ["N", 0.7059, 0.3805, 0.1331], ["Si", 0.7647, 0.838, 0.7656], ["Si", 0.5939, 0.476, 0.1108], ["O", 0.8676, 0.1276, 0.6488], ["N", 0.5623, 0.6225, 0.6257], ["O", 0.1637, 0.6802, 0.9799], ["N", 0.0075, 0.0323, 0.8453], ["Al", 0.6341, 0.812, 0.3047], ["Si", 0.3697, 0.7384, 0.2706], ["O", 0.9626, 0.1662, 0.4171], ["N", 0.4667, 0.7094, 0.7978], ["N", 0.3898, 0.442, 0.4327], ["Si", 0.0388, 0.1063, 0.3132], ["Si", 0.321, 0.0265, 0.8086], ["O", 0.1741, 0.5215, 0.4507], ["Al", 0.8567, 0.6427, 0.7578], ["Si", 0.2242, 0.1253, 0.476], ["Al", 0.7627, 0.6772, 0.1788], ["N", 0.9524, 0.5894, 0.3731], ["O", 0.0774, 0.2209, 0.0127], ["O", 0.648, 0.9352, 0.3717], ["N", 0.5061, 0.8, 0.0093], ["O", 0.8888, 0.7827, 0.709], ["O", 0.054, 0.2128, 0.228], ["O", 0.8352, 0.0035, 0.4838], ["Al", 0.9107, 0.3553, 0.804], ["Si", 0.4586, 0.1119, 0.5946], ["O", 0.3271, 0.5708, 0.614], ["Al", 0.4311, 0.6999, 0.6491], ["Si", 0.522, 0.4238, 0.8691], ["O", 0.2945, 0.6809, 0.1692], ["N", 0.7204, 0.1883, 0.4705], ["O", 0.9757, 0.7959, 0.955], ["Si", 0.5637, 0.0276, 0.7463], ["O", 0.0885, 0.6041, 0.176], ["N", 0.5845, 0.0473, 0.6047], ["N", 0.43, 0.086, 0.7394], ["O", 0.6075, 0.5183, 0.825], ["N", 0.6418, 0.61, 0.1058], ["O", 0.57, 0.9061, 0.8064], ["O", 0.8577, 0.551, 0.1821], ["N", 0.8886, 0.4837, 0.7183], ["Al", 0.92, 0.9289, 0.932], ["Al", 0.8535, 0.2706, 0.4251], ["Al", 0.985, 0.8735, 0.1724], ["Si", 0.6781, 0.2159, 0.88], ["N", 0.3344, 0.6802, 0.4089], ["O", 0.3989, 0.4402, 0.797], ["O", 0.2073, 0.8691, 0.517], ["O", 0.2789, 0.2436, 0.4315], ["N", 0.7186, 0.7043, 0.7933], ["N", 0.8151, 0.2522, 0.8518], ["O", 0.8724, 0.1841, 0.1005], ["Al", 0.8576, 0.0515, 0.1689], ["Al", 0.7198, 0.2238, 0.1275], ["O", 0.9486, 0.3794, 0.1117], ["O", 0.3628, 0.9168, 0.8758], ["Al", 0.9758, 0.086, 0.5495], ["Si", 0.9947, 0.251, 0.1115], ["Si", 0.8166, 0.4476, 0.589], ["Si", 0.3018, 0.464, 0.7063], ["Si", 0.0684, 0.6123, 0.4557], ["Si", 0.3653, 0.3185, 0.5022], ["O", 0.5793, 0.334, 0.3724], ["O", 0.8833, 0.7762, 0.4733]]}, "structure_after_r2scan": {"lattice_angstrom": [[11.741, 0.133, -0.098], [0.133, 11.789, 0.204], [-0.098, 0.204, 12.133]], "sites_fractional": [["O", 0.5026, 0.4764, 0.2137], ["O", 0.3108, 0.3486, 0.6135], ["Si", 0.5668, 0.747, 0.1109], ["N", 0.4874, 0.2451, 0.5319], ["Si", 0.6352, 0.5467, 0.5335], ["O", 0.9048, 0.3601, 0.5314], ["O", 0.6874, 0.8168, 0.1602], ["Al", 0.0446, 0.531, 0.7053], ["Al", 0.7345, 0.0547, 0.3773], ["O", 0.0462, 0.6141, 0.5875], ["O", 0.5623, 0.2988, 0.852], ["O", 0.1111, 0.7351, 0.398], ["Si", 0.593, 0.6362, 0.7641], ["Al", 0.9004, 0.1388, 0.7914], ["O", 0.1568, 0.0747, 0.3828], ["Al", 0.7407, 0.0654, 0.5888], ["O", 0.1199, 0.8202, 0.1359], ["Si", 0.2316, 0.7974, 0.409], ["O", 0.3958, 0.8391, 0.6097], ["Al", 0.0963, 0.1474, 0.8934], ["N", 0.6758, 0.4016, 0.5674], ["O", 0.6511, 0.178, 0.0183], ["O", 0.5827, 0.5597, 0.408], ["Si", 0.1721, 0.6958, 0.1173], ["O", 0.5131, 0.45, 0.0033], ["O", 0.6508, 0.0979, 0.8206], ["Al", 0.1217, 0.278, 0.6777], ["O", 0.0136, 0.6094, 0.8243], ["N", 0.12, 0.1695, 0.5798], ["N", 0.9701, 0.9968, 0.2641], ["O", 0.791, 0.91, 0.8668], ["Al", 0.082, 0.9303, 0.7446], ["Si", 0.8386, 0.415, 0.1838], ["O", 0.0083, 0.9501, 0.6163], ["O", 0.8524, 0.3526, 0.3023], ["O", 0.7414, 0.6998, 0.3329], ["Al", 0.8822, 0.8731, 0.5793], ["Si", 0.0737, 0.7169, 0.8929], ["O", 0.2857, 0.8582, 0.301], ["N", 0.3391, 0.0606, 0.5294], ["Si", 0.5167, 0.461, 0.3445], ["O", 0.1656, 0.4355, 0.7174], ["Si", 0.4736, 0.8218, 0.8754], ["O", 0.8982, 0.9466, 0.0741], ["N", 0.0233, 0.2565, 0.7895], ["O", 0.7546, 0.9156, 0.6539], ["Si", 0.3001, 0.9342, 0.5883], ["O", 0.235, 0.1138, 0.8603], ["Si", 0.8358, 0.6649, 0.4317], ["O", 0.2288, 0.9701, 0.7027], ["Si", 0.6218, 0.289, 0.491], ["O", 0.74, 0.111, 0.2364], ["Si", 0.3101, 0.5598, 0.463], ["Si", 0.9721, 0.6207, 0.2406], ["O", 0.9138, 0.7445, 0.2011], ["O", 0.1267, 0.7988, 0.8004], ["N", 0.7794, 0.58, 0.5317], ["N", 0.5033, 0.7611, 0.2419], ["N", 0.7084, 0.3852, 0.1315], ["Si", 0.7646, 0.8329, 0.7654], ["Si", 0.595, 0.4845, 0.1099], ["O", 0.8658, 0.1276, 0.6521], ["N", 0.5607, 0.6215, 0.6229], ["O", 0.1649, 0.6658, 0.9863], ["N", 0.0037, 0.0235, 0.8504], ["Al", 0.6333, 0.8203, 0.3006], ["Si", 0.368, 0.746, 0.27], ["O", 0.9601, 0.163, 0.4175], ["N", 0.4673, 0.7034, 0.7951], ["N", 0.3944, 0.4497, 0.4247], ["Si", 0.038, 0.1051, 0.3176], ["Si", 0.3175, 0.0253, 0.8017], ["O", 0.1778, 0.5255, 0.448], ["Al", 0.8607, 0.6369, 0.7597], ["Si", 0.22, 0.1404, 0.4819], ["Al", 0.7646, 0.6842, 0.1809], ["N", 0.9539, 0.5913, 0.3769], ["O", 0.0781, 0.2109, 0.0171], ["O", 0.6502, 0.9395, 0.3704], ["N", 0.5026, 0.7999, 0.0043], ["O", 0.8936, 0.7772, 0.7118], ["O", 0.054, 0.2113, 0.23], ["O", 0.838, 0.0023, 0.4881], ["Al", 0.8985, 0.3506, 0.8087], ["Si", 0.4594, 0.115, 0.5944], ["O", 0.3235, 0.5719, 0.6119], ["Al", 0.4292, 0.7009, 0.649], ["Si", 0.5163, 0.4255, 0.8725], ["O", 0.2979, 0.68, 0.1738], ["N", 0.7248, 0.1889, 0.4667], ["O", 0.9691, 0.7771, 0.9512], ["Si", 0.5624, 0.0265, 0.7501], ["O", 0.0923, 0.6012, 0.1848], ["N", 0.5893, 0.0535, 0.6138], ["N", 0.4263, 0.0863, 0.735], ["O", 0.6086, 0.5079, 0.8182], ["N", 0.6449, 0.6177, 0.1092], ["O", 0.5701, 0.8977, 0.8001], ["O", 0.8613, 0.5537, 0.1856], ["N", 0.8875, 0.4797, 0.7156], ["Al", 0.9182, 0.917, 0.9358], ["Al", 0.856, 0.2747, 0.4244], ["Al", 0.9914, 0.8739, 0.1769], ["Si", 0.6675, 0.2109, 0.8899], ["N", 0.3371, 0.6888, 0.4091], ["O", 0.3898, 0.4441, 0.8012], ["O", 0.2066, 0.8765, 0.5112], ["O", 0.2744, 0.2554, 0.4284], ["N", 0.7201, 0.697, 0.7894], ["N", 0.8028, 0.2469, 0.8544], ["O", 0.8721, 0.1851, 0.1009], ["Al", 0.8589, 0.0494, 0.167], ["Al", 0.7192, 0.2273, 0.1304], ["O", 0.9506, 0.3799, 0.1098], ["O", 0.3608, 0.9116, 0.8662], ["Al", 0.9779, 0.0901, 0.5557], ["Si", 0.9965, 0.2486, 0.1117], ["Si", 0.8169, 0.447, 0.5864], ["Si", 0.3069, 0.4548, 0.6949], ["Si", 0.0703, 0.6164, 0.4573], ["Si", 0.3707, 0.3234, 0.4919], ["O", 0.5874, 0.3435, 0.3677], ["O", 0.8858, 0.7767, 0.4786]]}, "run_times": ["r²SCAN and HSE06 on the channel's crystal in our DFT code (4 atoms): 11 s on 16 vCPUs (Intel Xeon).", "melt, quench and vibrations of the glass with PET-MAD, 6 runs (123 atoms): 1,863 to 3,898 s each on 4 vCPUs (AMD EPYC).", "r²SCAN relaxation of the glass in our DFT code, 6 runs (123 atoms): 107 to 436 s each on 16 vCPUs (AMD EPYC, Intel Xeon).", "levels of the glass in our DFT code, once with HSE06 and twice with dielectric-dependent PBE0, 6 runs (123 atoms): 166 to 406 s each on 16 vCPUs (AMD EPYC, Intel Xeon).", "melt and quench of the insulator on the channel with PET-MAD, 10 runs (304 atoms): 1,419 to 1,683 s each on 16 vCPUs (AMD EPYC).", "r²SCAN relaxation of the stack in our DFT code, 10 runs (394 atoms): 332 to 1,007 s each on 16 vCPUs (Intel Xeon)."]}